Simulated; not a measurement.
{"formula": "KYbMo2O8", "space_group": "Pbcn", "property": "band gap", "method": {"name": "HSE06, without phonons or spin–orbit coupling", "program": "dft", "known_error": "We have no test on such magnets, and in our tests on 44 magnetic insulators of 3d metals HSE06 missed the measured gap by 0.7 eV on average."}, "notes": ["Spin–orbit coupling, which is left out, splits a partly filled f shell, and may change this gap markedly.", "The remaining notes are on the crystal's structure and ground state.", "r²SCAN binds trivalent Yb too weakly, by about 0.6 eV for each Yb atom beyond its usual error, and divalent YbCl₂ by 0.4, in our tests against measurement. It also puts Yb's filled 4f levels too high, which narrows the gap of a compound of divalent Yb or closes it.", "r²SCAN can choose the wrong magnetic order, or give one to a crystal that really has none."], "caution": "The crystal's structure or ground state is in some doubt; see the notes after the results.", "values": {"band_gap_eV": 4.39, "gap_type": "direct", "valence_top_at": "Γ", "conduction_bottom_at": "Γ", "least_direct_gap_eV": 4.39, "band_gap_with_spin_orbit_eV": null}, "structure": {"cell": {"a": 5.04, "b": 18.501, "c": 7.825}, "sites": [["K", "4c", 0, 0.2256, 0.25], ["Yb", "4c", 0, 0.996, 0.25], ["Mo", "8d", 0.0219, 0.4006, 0.5105], ["O", "8d", 0.1054, 0.3143, 0.9839], ["O", "8d", 0.2353, 0.4033, 0.3313], ["O", "8d", 0.2428, 0.4077, 0.6887], ["O", "8d", 0.2491, 0.0331, 0.5041]], "relaxed_in": "r²SCAN", "starting_structure": "a measured one from the Crystallography Open Database"}, "ground_state": {"method": "r²SCAN", "program": "dft", "energy_above_hull_meV_per_atom": 0, "band_gap_eV": 0.8, "band_gap_with_spin_orbit_eV": 0.73, "magnetic_order": "ferromagnetic", "kind_of_order_is_decided_in_this_method": false}, "notes_on_the_results": {"notes": ["Both edges belong to the minority spin.", "HSE06 with spin–orbit coupling isn't set up here for magnets. The change that the coupling makes in r²SCAN would leave a gap of 4.32 eV, but what it does to this partly filled shell there needn't hold in HSE06.", "The remaining notes are on the crystal's structure and ground state.", "The magnetic order is undecided, since the lowest states are too close to rank with confidence.", "The gap depends on the order: in r²SCAN and on the same k-points, another state, with opposed spins and no net moment, has a gap that is 0.13 eV wider."]}, "run_times": {"this_property": ["HSE06 single point with band energies (48 atoms, 12 k-points, bands at 6 k-points, spin-polarised): 9.7 min on 32 vCPUs (AMD EPYC)."]}}